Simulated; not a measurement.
{"film": "amorphous La₂Hf₂O₇", "guest": "Mg", "method": "Plane-wave PAW DFT in our DFT code, at Γ, in fixed periodic cells with one added atom of the guest. Many starts were proposed by a learned potential, and r²SCAN found every structure here, with a cutoff of 330 eV, coarse grids and a held total spin. Energies are single points at those structures, with a free spin and the program's search for lower electronic states, in r²SCAN, r²SCAN+rVV10 and PBEsol at 570 eV, and in HSE06 and DD-PBE0 at 510 eV. (The cutoffs are smooth, and the program's warnings quote their upper ends, 10% higher.) Another method may prefer another site, spin or path than r²SCAN's. DD-PBE0 is PBE0 with 1/ε∞ of exact exchange, here 0.24. A full shell with a wide gap was tested for a magnetic state only in r²SCAN. There is no spin–orbit coupling, and no thermal or zero-point term. A cell's highest filled and lowest empty Kohn–Sham levels are given where they lie at the guest, shifted for its images, which can put them outside the gap.", "cells": "The film is modelled by 6 periodic cells, with no surface, which were chosen from 8 for a low energy and a wide gap. First the learned potential PET-MAD-S 1.6 quenched them from the melt at a median rate of about 80 K/ps, with springs to keep hot anions from pairing. r²SCAN, in an earlier build of our DFT code, then aged each by keeping whichever of over 100 local disturbances lowered it, and r²SCAN+rVV10 relaxed it to zero stress. This record uses 2 of them.", "check_against_measurements": "We found no measured energy of solution or charge level to check these against. Ten ions' bonds in silica, two silicate glasses and As₂Se₃ were a mean of 3.7% from those in X-ray absorption, and mostly too long, which missed our mark of 3%. The measured ions have compensating charges nearby, which these lack, and six are in a glass of another composition.", "known_errors": "Cells scatter by a median 0.14 eV, and in 10 trials another seed's first search moved the stablest energy by a mean of 0.15 eV (each about 6% of a typical one), and at worst by 0.65 eV. In cells four times as large, 9 energies at charge +1 moved by a mean of 0.02 eV (about 1%), 16 at +2 by 0.10 eV (2%), and 10 at higher charges by 0.25 eV (5%), and at worst by 0.53 eV. About a tenth of charged sites have a potential that is centred away from the guest, and can be further off. VASP's r²SCAN, at the same structures, differed from 21 energies of solution by a mean of 0.04 eV (1.5%). A search twice as hard found a site over 0.1 eV lower for 16 of 81 charges, and ended that much higher for 3. Real films have rarer and deeper sites, and other defects, than a few small cells do, and their density may differ.", "film_alone": {"atoms_in_a_cell": {"Hf": 20, "La": 20, "O": 70}, "density_g_per_cm3": 7.73, "r²SCAN_permittivity_at_Γ_as_a_median_of_three_cells": {"static": 21.91, "optical": 4.13}, "gap_at_Γ_eV": {"r²SCAN": 4.1, "r²SCAN+rVV10": 4.03, "PBEsol": 3.6, "HSE06": 5.19, "DD-PBE0": 5.84}}, "definitions": "An energy of solution is that of moving one atom from its own crystal (hcp Mg, relaxed in each semilocal method on a dense mesh), or from the vacuum, to the lowest site found in a cell. Any electrons go to or from the middle of that method's gap. A real contact sets another Fermi level, and each eV higher adds the charge × 1 eV, so a negative energy needn't mean that the metal dissolves. A charge is the whole cell's, and needn't be the guest's oxidation state. Its images are corrected by Kumagai and Oba's scheme. Charges from 0 to +2 were tried. A learned potential relaxed over 100 starts in a cell, in its voids and its bonds, and at each charge r²SCAN relaxed the lowest few and some others. In cell 1 r²SCAN also started from low sites found there for Ni, Ir and Cu. In cell 2 r²SCAN also started from low sites found there for Mo, Ru and Co. The guest replaces no atom, so a slow reaction with the film could end lower. A charge has values only if r²SCAN leaves no loose electron, hole or spin in the film in at least half of the cells, though the film's own bonds may take up or give a pair of electrons. A level under 0 or over the gap lies in a band. Two of the film's atoms count as bonded up to 0.33 Å over their covalent radii's sum, unless both are Si, Ge, B or P and they share two or more N, O or C neighbours. A bond is listed as broken or made only if their distance also changes by over 0.5 Å, and a metal's contacts with metals, Si or Ge aren't listed.", "stablest_charge_at_mid-gap": {"r²SCAN": "+2", "r²SCAN+rVV10": "+2", "PBEsol": "+2", "HSE06": "+2", "DD-PBE0": "+2"}, "its_mean_energy_of_solution_eV": {"from_its_crystal": {"r²SCAN": -2.51, "r²SCAN+rVV10": -2.7, "PBEsol": -2.43}, "from_the_free_atom": {"r²SCAN": -4.22, "r²SCAN+rVV10": -4.52, "PBEsol": -4.14, "HSE06": -4.28, "DD-PBE0": -4.29}}, "methods_agree_on": {"the_sign_from_its_crystal": true, "the_sign_from_the_free_atom": true}, "by_charge": {"+2": {"mean_from_its_crystal_eV": {"r²SCAN": -2.51, "r²SCAN+rVV10": -2.7, "PBEsol": -2.43}, "mean_from_the_free_atom_eV": {"r²SCAN": -4.22, "r²SCAN+rVV10": -4.52, "PBEsol": -4.14, "HSE06": -4.28, "DD-PBE0": -4.29}, "r²SCAN_lowest_sites": {"cell 1": {"from_its_crystal_eV": -2.59, "charge_correction_in_that_eV": 0.25, "film's_bonds_changed": {"broken": {"Hf–O": 1, "La–O": 3}, "made": {"La–O": 3}}, "neighbours_Å": "O 1.98, O 2.00, O 2.01, O 2.09, O 2.14", "guest's_Bader_charge_e": 1.74, "cell's_moment_μB": 0, "atoms_within_3.6_Å_of_the_guest_xyz": "O 0.61 1.49 -1.15; O 1.05 -1.68 0.26; O -1.68 0.83 0.73; O -1.31 -0.61 -1.51; O 1.22 0.44 1.71; Hf -2.87 -0.73 -0.24; Hf 2.67 -0.86 1.18; La 0.85 2.68 1.21; O 3.06 -0.23 -0.74; O -1.96 -2.44 0.51; La 0.11 -2.90 -1.34; Hf 2.53 1.48 -1.74; La -0.79 1.04 -3.25"}, "cell 2": {"charge_correction_in_that_eV": 0.26, "film's_bonds_changed": {"broken": {"Hf–O": 1, "La–O": 8}, "made": {"Hf–O": 3, "La–O": 7}}, "neighbours_Å": "O 2.01, O 2.06, O 2.14, O 2.15, O 2.16", "guest's_Bader_charge_e": 1.75, "cell's_moment_μB": 0, "atoms_within_3.6_Å_of_the_guest_xyz": "O -1.70 -0.25 -1.05; O 1.11 -1.51 -0.85; O 1.13 1.71 -0.62; O -0.56 1.23 1.67; O -0.24 -1.60 1.43; La -2.84 0.55 1.06; Hf 0.62 -3.04 0.35; La 2.39 0.04 -2.07; O -2.16 2.32 -0.74; La 0.62 -0.11 3.22; O 0.50 0.81 -3.40"}}}}, "charges_with_no_value": {"0": "In r²SCAN an electron lies in the film, away from the guest, in most or all of the cells.", "+1": "In r²SCAN an electron lies in the film, away from the guest, in most or all of the cells."}, "doubts": ["Some of these results are doubtful; see the notes after them."], "notes_on_the_results": {"doubts": ["At charge +2 in cell 2, the film ends 0.08 eV lower in r²SCAN once the guest is taken out again, and that gain isn't counted."]}, "run_times": ["the guest's starting places, by geometry alone, 2 runs: 8 to 13 s each on 4 vCPUs (AMD EPYC 9755).", "relaxations with a learned potential, and not DFT, 12 runs (111 atoms): 4 to 16 s each on one shared H100.", "relaxations at each charge, in r²SCAN at the searches' cutoff, in our DFT code, 2 runs (111 atoms): 51 s each on one H100.", "relaxations at each charge, in r²SCAN at the searches' cutoff, in our DFT code, 2 runs (111 atoms): 421 to 697 s each on 4 vCPUs (AMD EPYC 9755).", "single points in r²SCAN, then r²SCAN+rVV10, then PBEsol, with the search for lower states, in our DFT code, 4 runs (110 to 111 atoms): 292 to 640 s each on 8 vCPUs (AMD EPYC 9755, Intel Xeon).", "single points in HSE06, then DD-PBE0, with the search for lower states, in our DFT code, 4 runs (110 to 111 atoms): 18 to 26 s each on one H100.", "relaxations of the film with the guest taken out, in r²SCAN at the searches' cutoff, in our DFT code, 2 runs (110 atoms): 239 to 267 s each on 4 vCPUs (AMD EPYC 9755).", "single points in r²SCAN, with the search for lower states, in our DFT code, 2 runs (110 atoms): 132 to 146 s each on 8 vCPUs (AMD EPYC 9755).", "the free atom in r²SCAN, in our DFT code (1 atoms): 39 s on 8 vCPUs (AMD EPYC).", "the free atom in r²SCAN+rVV10, in our DFT code (1 atoms): 51 s on 8 vCPUs (AMD EPYC).", "the free atom in PBEsol, in our DFT code (1 atoms): 7 s on 8 vCPUs (AMD EPYC).", "the free atom in HSE06, in our DFT code (1 atoms): 27 s on 8 vCPUs (AMD EPYC).", "the free atom in DD-PBE0, in our DFT code (1 atoms): 25 s on 8 vCPUs (AMD EPYC).", "the guest's own crystal, relaxed in r²SCAN, in our DFT code (2 atoms): 18 s on 8 vCPUs (AMD EPYC).", "the guest's own crystal, relaxed in r²SCAN+rVV10, in our DFT code (2 atoms): 13 s on 8 vCPUs (AMD EPYC).", "the guest's own crystal, relaxed in PBEsol, in our DFT code (2 atoms): 9 s on 8 vCPUs (AMD EPYC)."]}